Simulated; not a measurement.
{"formula": "K2Zr(BO3)2", "space_group": "R-3m", "property": "point defect", "of": {"defect": "Zr vacancy"}, "method": {"name": "HSE06 supercell at one k-point, with the atoms held where r²SCAN left them after a search in PBEsol, and corrected for its size", "program": "VASP 6.6.1, with our DFT code for the band gap and the permittivities, and pydefect 0.10.1 for the correction", "known_error": "This sort of defect wasn't checked systematically, but donors' levels deeper than 0.1 eV were 0.3 eV from measured ones on average, and anion vacancies' 0.5 eV; it binds localised holes less deeply than our study in r²SCAN, by up to 2 eV in the widest gaps."}, "notes": ["Charges from +2 to −4 were calculated, in a supercell of 66 atoms whose images lie 10.0 Å apart. There, at one mean-value k-point, away from Γ, VASP relaxed 48 defect structures with PBEsol, and then, with r²SCAN, the best at each charge that the defect held. A relaxation stops, often at its first step in the second functional, once it is predicted to gain under 4 meV more in the first or 8 meV in the second, and that gain is counted. One that runs out of steps may have up to 50 meV left. The size correction (after Kumagai and Oba) uses a static permittivity of 7.7 to 9.7 by axis.", "At a charge of −2 or above, the vacancy's holes can bond the anions around it in many ways. So further starting structures brought those anions together, or moved one towards the empty site. The most promising new structures, if any, were also relaxed in r²SCAN, and count where it finds them clearly lower. A still lower one isn't ruled out.", "Each charge's spin was chosen at a k-point that splits degenerate levels, and in PBEsol unless another came close there, so a higher one may be the true one. Only the nearest neighbours are listed, so longer bonds may be left out.", "The remaining notes are on the crystal's structure and ground state.", "The gap in r²SCAN is typically 20 to 30% too narrow, by our tests."], "caution": "Some of these results are doubtful; see the notes after them.", "values": {"host_band_gap_eV": 5.3, "stable_charges": null, "transition_levels": [{"charges": "+2/-2", "above_valence_band_eV": null, "below_conduction_band_eV": null}, {"charges": "-2/-4", "above_valence_band_eV": 2.5, "below_conduction_band_eV": 2.79}]}, "structure": {"cell": {"a": 5.297, "c": 17.456}, "sites": [["K", "6c", 0, 0, 0.21], ["Zr", "3a", 0, 0, 0], ["B", "6c", 0, 0, 0.404], ["O", "18h", 0.15, 0.85, 0.5955]], "relaxed_in": "r²SCAN", "starting_structure": "a measured one from the Crystallography Open Database"}, "ground_state": {"method": "r²SCAN", "program": "our DFT code", "energy_above_hull_meV_per_atom": 0, "magnetic_order": "none"}, "notes_on_the_results": {"notes": ["VASP then ran HSE06 on four of the defect's structures and on the perfect cell, with the atoms held. Those are the states that were stable in r²SCAN or might become so, and the hybrid hasn't tested any other charge. The valence-band top is the perfect cell's highest level, moved by r²SCAN's step from its k-point to the true top, and the gap of 5.3 eV is HSE06's by our DFT code.", "As the Fermi level rises through the gap, the defect's charge seems to go from +2 to −2, then −4. (+2/−2) isn't settled: at a charge of +1, a further electron may well be held like the one before it, but this method can't show by how much. The charge of +2 may not be stable at all, since the state at a charge of −1 may lie lower. The charge of −2 may not be stable at all, since the state at a charge of +1 may lie lower. (−2/−4) lies 2.50 eV above the valence-band top and 2.79 eV below the conduction-band bottom. It takes more than one electron at once (negative U), and there the charge −3 lies 0.38 eV higher.", "Counting from the valence-band top, the study from r²SCAN's energies, in the same gap, has (+2/−2) unsettled at 0.85 eV; (−2/−3) unsettled at 1.88 eV; (−3/−4) at 2.93 eV. That study's energy at a charge of −3 isn't plain r²SCAN's, whose self-interaction tends to spread a carrier. The trapped hole's energy is taken from its orbital, as calculated in the same structure without that carrier. Not all of that study's levels are settled.", "At a charge of −4, its 6 nearest O (at first 2.09 Å away) move about 0.6 Å outwards. At a charge of −2, one O atom nearby moves 1.3 Å, and then has 1 B at 1.43 Å and 1 O at 1.49 Å, while 4 other O atoms move 0.6 to 1.2 Å. At a charge of +2, with four unpaired electrons and 76% of the atoms' spin on six O, its 6 nearest O (at first 2.09 Å away) move about 0.25 Å outwards.", "At a charge of −2, HSE06 leaves a force of 0.9 eV/Å, net of any in the perfect cell, on an atom, so that state might gain up to some tenths of an eV by relaxing. With self-interaction taken out, the study in r²SCAN traps a hole 2.93 eV from the valence-band top, at a charge of −3. Methods can differ by half an eV or more on such a carrier, even on one structure.", "These further numbers aren't settled. By HSE06's own states, at +2, −2, −3 and −4, (+2/−2) lies 0.68 eV above the valence-band top.", "The study in r²SCAN has these doubts, which the hybrid hasn't tested. With the Fermi level at the conduction-band bottom, K on Zr's site and a distant vacancy of K together cost 2.1 eV less, so there this vacancy may turn into such a pair.", "In r²SCAN another spin lay about as low at a charge of +2. The hybrid wasn't run with that spin, so such a charge may be more stable than it seems here.", "HSE06 often makes so wide a gap too narrow, by a few tenths of an eV or, in the widest, by over 2 eV, so levels may lie further from one edge or both than is given, and one just inside the true gap may be missed."]}, "run_times": {"this_property": ["Our DFT code, r²SCAN single point (11 atoms, 108 k-points): 6 s on 4 vCPUs (Intel Xeon).", "Our DFT code, HSE06 single point with band energies (11 atoms, 50 k-points, bands at 1 k-point): 9 s on 16 vCPUs (AMD EPYC).", "Our DFT code, r²SCAN single point with band energies (11 atoms, 196 k-points, bands at 4 k-points): 6 s on 4 vCPUs (Intel Xeon).", "Our DFT code, r²SCAN DFPT Γ-point phonons, permittivity and Born charges with their ground state (11 atoms, 108 k-points, further k-points of its own for the field's response): 14 s on 16 vCPUs (Intel Xeon).", "pydefect, finite-size charge corrections, 54 runs: 1 to 4 s each on 4 vCPUs, summing to 2.3 min.", "Its runs, timed or not, include those on the perfect crystal, and the semilocal search for the defect's structures."]}}